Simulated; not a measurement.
{"formula": "AgPdGaF6", "space_group": "P4_2nm", "property": "electric field gradients and quadrupole couplings", "method": {"name": "r²SCAN", "program": "dft", "known_error": "In our tests on 74 crystals, none a known magnet or with a U, 83 quadrupole couplings lay typically 10% from the measured ones, but small ones can be far off, and in four salts with nearly degenerate d orbitals Fe's Mössbauer splittings were mostly 1.6 to 3 times too large."}, "notes": ["The gradients are for atoms at rest. Vzz is the tensor's principal value of largest size. A coupling is the size of eQVzz/h, for the isotope's tabulated quadrupole moment Q (Stone, IAEA, INDC(NDS)-0833, 2021). A site's number counts its element's sites in the structure's order.", "The gradients are those of the magnetic state, whose order, uneven filling of the orbitals or slight distortion can give a site a gradient or an asymmetry that the structure's symmetry forbids. Where it makes a site's atoms differ, the largest is given. An NQR line leaves out the hyperfine field of that order, which would split it.", "The remaining notes are on the crystal's structure and ground state.", "r²SCAN can choose the wrong magnetic order, or give one to a crystal that really has none."], "caution": "Some of these results are doubtful; see the notes after them.", "values": {"sites": {"Ag": {"Vzz_1e21_V_per_m2": -1.8, "asymmetry": 0.61}, "Pd": {"Vzz_1e21_V_per_m2": null}, "Ga": {"Vzz_1e21_V_per_m2": 1.22, "asymmetry": 0.81, "Vzz_axis": "at right angles to c", "isotope": "69Ga", "quadrupole_coupling_size_MHz": 5.04, "highest_NQR_line_MHz": 2.78}, "F1": {"Vzz_1e21_V_per_m2": -9.35, "asymmetry": 0.73}, "F2": {"Vzz_1e21_V_per_m2": 12.4, "asymmetry": 0.6}, "F3": {"Vzz_1e21_V_per_m2": 12.9, "asymmetry": 0.48}}}, "structure": {"cell": {"a": 5.027, "c": 9.797}, "sites": [["Ag", "2a", 0, 0, 0], ["Pd", "2a", 0, 0, 0.3255], ["Ga", "2a", 0, 0, 0.6639], ["F", "4c", 0.1726, 0.1726, 0.5134], ["F", "4c", 0.1943, 0.1943, 0.798], ["F", "4c", 0.2345, 0.2345, 0.1752]], "relaxed_in": "r²SCAN", "starting_structure": "a calculated one from the Alexandria database"}, "ground_state": {"method": "r²SCAN", "program": "dft", "energy_above_hull_meV_per_atom": 54, "magnetic_order": "antiferromagnetic"}, "notes_on_the_results": {"notes": ["In 10²¹ V/m², Vzz comes out as −1.3 (asymmetry 0.76) at Pd. That isn't given as a value, since it's what is left of large parts that cancel, on which our codes have disagreed.", "By Löwdin's projections, Ga's p orbital along the axis of Vzz holds 0.36 electrons, and the two across it 0.37 each on average. These counts move charge from anions to cations, so they compare only between sites with like neighbours, and to about 0.03 electron. In our tests an imbalance of under 0.2 electron followed the gradient poorly.", "Where the asymmetry is near 1, Vzz's sign and axis say little.", "The remaining notes are on the crystal's structure and ground state.", "Without a U, the gap in r²SCAN of a compound with moments on an open d shell can be several times too narrow."]}, "run_times": {"this_property": ["r²SCAN single point with electric field gradients (36 atoms, 96 k-points, spin-polarised): 1.9 min on 16 vCPUs (AMD EPYC).", "r²SCAN single point (36 atoms, 96 k-points, spin-polarised): 2.2 min on 16 vCPUs (AMD EPYC).", "Together these used 66 vCPU-minutes."]}}